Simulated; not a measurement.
{"reaction": "AsMe2(nPr) → AsMe2 + nPr", "what": "Loss of nPr from dimethyl(propyl)arsine as a radical, in the gas", "ligands": {"Me": "methyl", "nPr": "propyl"}, "about": "Each species is calculated as one uncharged molecule in vacuum, in its lowest form found, whatever its form in a real solid, liquid or vapour. Molecules are chosen to fill series, and some have never been made.", "series": ["Loss of nPr from MMe2(nPr) as a radical, in the gas", "Loss of X from AsMe2X as a radical, in the gas", "Loss of nPr from As(nPr)Z2 as a radical, in the gas"], "method": {"program": "The DFT code, in Gaussian basis sets, with all electrons and scalar relativity (X2C).", "structures": "Shapes, conformers and spins were searched with the learned potential OrbMol-v2. The lowest few of each spin were then relaxed in PBE0-D3(BJ), which also gave the harmonic vibrations. That used x2c-TZVPPall on C and H, and the energies' basis on other atoms.", "energies": "Single points on those structures, each with a search for lower electronic states, in x2c-TZVPPall (quadruple zeta from K on) with added diffuse functions, and with no counterpoise correction. Open shells are unrestricted, and so is a singlet where that lowers it. Each species has the spin that is lowest in ωB97M-V, which is the main method. ωB97M(2) is a double hybrid.", "CCSD(T)": "On restricted Hartree–Fock orbitals, in x2c-TZVPPall, plus MP2's change on going to x2c-QZVPPall with added diffuse functions. Hf to Hg instead have cc-pwCVTZ-PP and cc-pwCVQZ-PP, with core potentials. The valence is correlated, with any shells just under it, and the rest is frozen. It isn't extrapolated to a complete basis.", "thermal_terms": "An ideal gas at 1 bar, of rigid rotors with PBE0-D3(BJ)'s unscaled harmonic vibrations. The entropy of modes under about 100 cm⁻¹ is damped by Grimme's formula. Only one conformer counts, so entropies and free energies of floppy molecules are rough. All the methods share these terms, and the spin–orbit shift.", "charges_and_bond_orders": "Intrinsic charges and spin populations come from the DFT code's own form of intrinsic atomic orbitals, and bond orders are Wiberg–Mayer indices in similar orbitals.", "spin_orbit_coupling": "Only degenerate radicals' first-order lowering is counted, from their PBE0 orbitals, or for a free atom from the DFT code's built-in PBE atom."}, "check_against_measurements": "On 36 measured main-group bond enthalpies (nearly all to H, halogens or alkyls, and none of them to Ga or In), ωB97M-V is off by a mean of 10 kJ/mol (3.1%), and passes the marks that were set beforehand. Its changes between like molecules are 18% off, and 40 of the 40 clear ones have the right sign. The other methods' mean errors are PBE0-D3(BJ) 4.7% on 39, r²SCAN-D4 5.4% on 39, ωB97M(2) 3.3%, CCSD(T) 3.3% on 38. Cases that the two ωB97M functionals were probably fitted to don't count for those.", "check_of_the_search": "Of 139 random reactions that were searched again, with 2.5 times the effort and other random starts, 0 of 263 species and 2 of 32 saddles came out over 4 kJ/mol lower. The largest fall in a barrier was 41 kJ/mol (13%). The reaction enthalpies moved by a mean of 0.1 kJ/mol (0.04%). That leaves out 1 whose repeat hadn't ended.", "products_less_reactants": {"enthalpy_at_298_K_kJ_per_mol": {"ωB97M-V": 260.3, "PBE0-D3(BJ)": 253.9, "r²SCAN-D4": 237.6, "ωB97M(2)": 271.2, "CCSD(T)": 265.6}, "agreement": "The 5 values agree on its sign. They span 34 kJ/mol, or 13% of ωB97M-V's.", "its_parts_kJ_per_mol": {"ωB97M-V electronic energy": 275.5, "spin–orbit shift": 0.0, "PBE0-D3(BJ) zero-point energy": -18.8, "heating to 298 K": 3.6}, "PBE0-D3(BJ)_entropy_at_298_K_J_per_mol_K": 188, "ωB97M-V_Gibbs_energy_at_1_bar_kJ_per_mol": {"298 K": 204, "500 K": 165, "700 K": 126}, "D3(BJ)_dispersion's_part_of_PBE0's_value_kJ_per_mol": 13.0}, "the_broken_bond_in_PBE0-D3(BJ)": {"ligand": "nPr", "distances_Å": {"As–C": 1.97}, "bond_order": 0.95, "relaxed_force_constant_N_per_m": 239, "ligand's_intrinsic_charge_e": -0.17, "ligand's_Bader_charge_e": -0.28, "electronic_energy_to_part_the_unrelaxed_fragments_kJ_per_mol": 301, "their_relaxation_afterwards_kJ_per_mol": {"the rest": -1, "the ligand": -31}}, "ceilings_on_the_rate": {"method": "A rough ceiling, as no path was searched: the equilibrium constant, times the rate at which the two products would rejoin if every collision of hard spheres 5 Å across did so, and at most kT/h. A barrier to rejoining, a change of spin or the need to line up makes the real rate lower, perhaps by powers of ten. It's the forward rate alone, in the high-pressure limit, so a small molecule at a reactor's pressure can be far slower, and a surface far faster. The rates aren't checked against measurements, and an error of 10 kJ/mol changes one 8-fold at 300 °C. The methods share their entropies, whose error can be tenfold too, and isn't in the spread.", "200 °C": {"log10_of_the_rate_per_s": {"ωB97M-V": -8.9, "PBE0-D3(BJ)": -8.2, "r²SCAN-D4": -6.4, "ωB97M(2)": -10.1, "CCSD(T)": -9.5}, "spread_across_methods_in_powers_of_ten": 3.7, "in_ωB97M-V": {"set_by": "the products' parting", "ΔH_kJ_per_mol": 260, "log10_of_the_prefactor_of_exp(−ΔH/RT)_per_s": 19.8}}, "300 °C": {"log10_of_the_rate_per_s": {"ωB97M-V": -3.9, "PBE0-D3(BJ)": -3.4, "r²SCAN-D4": -1.9, "ωB97M(2)": -4.9, "CCSD(T)": -4.4}, "spread_across_methods_in_powers_of_ten": 3.1, "in_ωB97M-V": {"set_by": "the products' parting", "ΔH_kJ_per_mol": 259, "log10_of_the_prefactor_of_exp(−ΔH/RT)_per_s": 19.7}}, "400 °C": {"log10_of_the_rate_per_s": {"ωB97M-V": -0.4, "PBE0-D3(BJ)": 0.1, "r²SCAN-D4": 1.3, "ωB97M(2)": -1.3, "CCSD(T)": -0.8}, "spread_across_methods_in_powers_of_ten": 2.6, "in_ωB97M-V": {"set_by": "the products' parting", "ΔH_kJ_per_mol": 259, "log10_of_the_prefactor_of_exp(−ΔH/RT)_per_s": 19.7}}}, "species": [{"species": "AsMe2(nPr)", "name": "dimethyl(propyl)arsine", "formula": "C5H13As", "spin": "singlet", "starts_relaxed": {"by the learned potential": 32, "by DFT, until clearly higher": 3}, "in_PBE0-D3(BJ)": {"bonds_to_the_centre": [{"ligand": "Me", "count": 2, "distances_Å": {"As–C": 1.964}, "bond_order": 0.97, "relaxed_force_constant_N_per_m": 246, "ligand's_intrinsic_charge_e": -0.19}, {"ligand": "nPr", "count": 1, "distances_Å": {"As–C": 1.97}, "bond_order": 0.95, "relaxed_force_constant_N_per_m": 239, "ligand's_intrinsic_charge_e": -0.17}], "angles_degrees": {"C–As–C": [97]}, "centre's_charge_e": {"intrinsic": 0.54, "Bader": 0.89}, "dipole_moment_D": 0.95, "highest_filled_level_eV": -6.48, "orbital_gap_eV": 6.32, "zero_point_energy_kJ_per_mol": 441.0, "entropy_at_298_K_J_per_mol_K": 407, "strongest_harmonic_infrared_bands_[cm⁻¹,km/mol]": [[902, 18], [3041, 72], [3051, 32], [3116, 82], [3146, 28]], "atoms_Å": "As 0.000 0.000 0.000; C 1.001 -1.643 -0.396; H 2.066 -1.448 -0.274; H 0.703 -2.452 0.273; H 0.823 -1.941 -1.429; C 0.367 0.033 1.928; H 1.414 0.288 2.091; H 0.157 -0.936 2.383; H -0.252 0.796 2.401; C -3.752 -1.805 -1.124; C -2.366 -1.189 -1.229; C -1.786 -0.822 0.125; H -4.152 -2.064 -2.107; H -3.730 -2.716 -0.522; H -4.453 -1.114 -0.649; H -1.697 -1.890 -1.738; H -2.407 -0.297 -1.862; H -1.717 -1.702 0.772; H -2.431 -0.096 0.631"}}, {"species": "AsMe2", "name": "dimethylarsenic", "formula": "C2H6As", "spin": "doublet", "⟨S²⟩_in_ωB97M-V": 0.753, "starts_relaxed": {"by the learned potential": 16, "by DFT, until clearly higher": 1}, "in_PBE0-D3(BJ)": {"bonds_to_the_centre": [{"ligand": "Me", "count": 2, "distances_Å": {"As–C": 1.963}, "bond_order": 1.01, "relaxed_force_constant_N_per_m": 243, "ligand's_intrinsic_charge_e": -0.17}], "angles_degrees": {"C–As–C": [96]}, "centre's_charge_e": {"intrinsic": 0.34, "Bader": 0.58}, "centre's_intrinsic_spin_population": 0.99, "dipole_moment_D": 1.13, "highest_filled_level_eV": -5.79, "orbital_gap_eV": 3.56, "zero_point_energy_kJ_per_mol": 190.6, "entropy_at_298_K_J_per_mol_K": 309, "strongest_harmonic_infrared_bands_[cm⁻¹,km/mol]": [[589, 31], [912, 22], [1459, 19], [3046, 22], [3156, 14]], "atoms_Å": "As 0.000 0.000 0.000; C 1.621 -0.310 -1.063; H 2.457 0.257 -0.650; H 1.878 -1.371 -1.050; H 1.450 0.003 -2.092; C 0.733 -0.680 1.690; H -0.020 -0.608 2.472; H 1.035 -1.723 1.577; H 1.607 -0.094 1.979"}}, {"species": "nPr", "name": "propyl radical", "formula": "C3H7", "smiles": "[CH2]CC", "spin": "doublet", "⟨S²⟩_in_ωB97M-V": 0.753}], "run_times": ["search over shapes, conformers and spins, with the learned potential OrbMol-v2, 3 runs (9 to 19 atoms): 18 to 128 s each on 4 vCPUs (AMD EPYC, Intel Xeon).", "PBE0-D3(BJ) relaxations and vibrations, in the DFT code (19 atoms): 183 s on 8 vCPUs (AMD EPYC).", "single points in four functionals, with PBE0's charges and bond orders, in the DFT code (19 atoms): 104 s on 8 vCPUs (AMD EPYC).", "PBE0-D3(BJ) relaxations and vibrations, in the DFT code, 2 runs (9 to 10 atoms): 15 to 40 s each on 4 vCPUs (AMD EPYC).", "single points in four functionals, with PBE0's charges and bond orders, in the DFT code, 2 runs (9 to 10 atoms): 35 to 40 s each on 4 vCPUs (AMD EPYC).", "CCSD(T) in a triple-zeta basis, and MP2 in a quadruple-zeta one, in the DFT code (19 atoms): 219 s on 16 vCPUs (AMD EPYC).", "CCSD(T) in a triple-zeta basis, and MP2 in a quadruple-zeta one, in the DFT code, 2 runs (9 to 10 atoms): 22 to 69 s each on 8 vCPUs (AMD EPYC).", "PBE0-D3(BJ) single points of the two unrelaxed fragments, in the DFT code (9 atoms): 5 s on 4 vCPUs (AMD EPYC)."]}